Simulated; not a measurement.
{"formula": "Li2B6O9F2", "space_group": "Cc", "property": "point defect", "of": {"defect": "F vacancy", "site": ["F", "4a", 0.2654, 0.3597, 0.1516]}, "method": {"name": "DD-RSH-CAM supercell at one k-point, with the atoms held where r²SCAN left them after a search in PBEsol, and corrected for its size", "program": "VASP 6.6.1, with our DFT code for the band gap and the permittivities, and pydefect 0.10.1 for the correction", "known_error": "Seven anion vacancies' levels were 0.2 eV from measured ones on average."}, "notes": ["Only the nearest neighbours are listed, so longer bonds may be left out.", "The remaining notes are on the crystal's structure and ground state.", "The gap in r²SCAN is typically 20 to 30% too narrow, by our tests."], "caution": "Some of these results are doubtful; see the notes after them.", "structure": {"cell": {"a": 4.817, "b": 16.19, "c": 10.027, "beta": 91.91}, "sites": [["Li", "4a", 0, 0.036, 0], ["Li", "4a", 0.0807, 0.2545, 0.17], ["B", "4a", -0.007, 0.0951, 0.707], ["B", "4a", 0.039, 0.3683, 0.6027], ["B", "4a", 0.2295, 0.2573, 0.4608], ["B", "4a", 0.245, 0.4663, 0.765], ["B", "4a", 0.3429, 0.1634, 0.8754], ["B", "4a", 0.4835, 0.148, 0.3419], ["O", "4a", 0.0235, 0.269, 0.3651], ["O", "4a", 0.1549, 0.4178, 0.868], ["O", "4a", 0.1813, 0.153, 0.7664], ["O", "4a", 0.192, 0.4442, 0.6355], ["O", "4a", 0.2514, 0.3057, 0.5701], ["O", "4a", 0.342, 0.1174, 0.9892], ["O", "4a", 0.3822, 0.1636, 0.2157], ["O", "4a", 0.3951, 0.4656, 0.3027], ["O", "4a", 0.4248, 0.1974, 0.4483], ["F", "4a", 0.1241, 0.054, 0.6004], ["F", "4a", 0.2654, 0.3597, 0.1516]], "relaxed_in": "r²SCAN", "starting_structure": "a calculated one from the Materials Project"}, "values": {"host_band_gap_eV": 11.29, "stable_charges": [1, 0, -1], "further_charges_may_be_stable": true, "transition_levels": [{"charges": "+1/0", "above_valence_band_eV": 8.42, "below_conduction_band_eV": 2.87}, {"charges": "0/-1", "above_valence_band_eV": 9.61, "below_conduction_band_eV": 1.68}]}, "ground_state": {"method": "r²SCAN", "program": "our DFT code", "energy_above_hull_meV_per_atom": 0, "magnetic_order": "none"}, "notes_on_the_results": {"notes": ["Charges from +1 to −1 were calculated, in a supercell of 114 atoms whose images lie 10.9 Å apart. There, at one mean-value k-point, away from Γ, VASP relaxed six defect structures with PBEsol, and then, with r²SCAN, the best at each charge that the defect held. A relaxation stops, often at its first step in the second functional, once it is predicted to gain under 4 meV more in the first or 8 meV in the second, and that gain is counted. One that runs out of steps may have up to 50 meV left. The size correction (after Kumagai and Oba) uses a static permittivity of 4.5 to 4.9 by axis. Of two sites it is on the one that is lowest at a charge of +1, by 0.16 eV in PBEsol. Its other charges were started only there, and on another site its levels may differ.", "VASP then ran DD-RSH-CAM on three of the defect's structures and on the perfect cell, with the atoms held. Those are the states that were stable in r²SCAN or might become so, and the hybrid hasn't tested any other charge. The valence-band top is the perfect cell's highest level, moved by r²SCAN's step from its k-point to the true top, and the gap of 11.3 eV is DD-RSH-CAM's by our DFT code. DD-RSH-CAM's share of exact exchange falls from 100% at short range to 44% at long range, which is the inverse of the crystal's electronic permittivity, and is half way between at 0.3 Å.", "As the Fermi level rises through the gap, the defect's charge goes from +1 to 0, then −1. (+1/0) lies 8.42 eV above the valence-band top and 2.87 eV below the conduction-band bottom. (0/−1) lies 9.61 eV above the valence-band top and 1.68 eV below the conduction-band bottom.", "Counting from the valence-band top, the study from r²SCAN's energies, in HSE06's gap of 8.1 eV, has (+1/0) at 5.89 eV; (0/−1) at 7.14 eV. That puts (+1/0) 2.23 eV and (0/−1) 0.98 eV below HSE06's conduction-band bottom.", "At a charge of +1, its nearest B (at first 1.42 Å away) moves about 0.5 Å outwards. At a charge of 0, with one unpaired electron and 58% of the atoms' spin on two B, one B atom nearby moves 1.2 Å away from the site, and then has 1 F at 1.40 Å and 2 O at 1.41 to 1.44 Å, while one other B atom moves 0.7 Å towards the site. At a charge of −1, its nearest B (at first 1.42 Å away) moves about 0.25 Å inwards.", "At a charge of −1, DD-RSH-CAM leaves a force of 0.8 eV/Å, net of any in the perfect cell, on an atom, so that state might gain up to some tenths of an eV by relaxing.", "The study in r²SCAN has these doubts, which the hybrid hasn't tested. With the Fermi level at the conduction-band bottom, O on F's site and a distant vacancy of O together cost 4.2 eV less, so there this vacancy may turn into such a pair.", "In the study in r²SCAN, the last electron at a charge of −1 is bound hardly more deeply, if at all, than one that traps itself in the perfect crystal, which gains perhaps 1.62 eV with its self-interaction avoided. So it may belong or pass to the host, and that charge may not be stable. In our tests on nine oxides of Zn, Cd or main-group metals, DD-RSH-CAM's gap was always wider than the measured one, by 0.7 eV on average. So this gap may be too wide, and levels may lie nearer one edge or both than is given."]}, "run_times": {"this_property": ["Our DFT code, r²SCAN DFPT permittivity and Born charges with their ground state (38 atoms, 30 k-points, further k-points of its own for the field's response): 23 s on 16 vCPUs (AMD EPYC).", "Our DFT code, RPA@r²SCAN dielectric matrix at one q-point with its ground state (38 atoms, 3 k-points, 1,630 empty bands, 150 eV screening cutoff): 2.2 min on 16 vCPUs (Intel Xeon).", "Our DFT code, DD-RSH-CAM single point (38 atoms, 20 k-points): 2.8 min on 16 vCPUs (Intel Xeon).", "Our DFT code, DD-RSH-CAM's screened stand-in single point with band energies (38 atoms, 20 k-points, bands at 1 k-point): 3.6 min on 16 vCPUs (Intel Xeon).", "Our DFT code, r²SCAN single point (38 atoms, 30 k-points): 26 s on 4 vCPUs (Intel Xeon).", "Our DFT code, HSE06 single point with band energies (38 atoms, 20 k-points, bands at 1 k-point): 94 s on 16 vCPUs (AMD EPYC).", "Our DFT code, r²SCAN single point with band energies (38 atoms, 48 k-points, bands at 4 k-points): 9 s on 16 vCPUs (AMD EPYC).", "Our DFT code, r²SCAN DFPT Γ-point phonons, permittivity and Born charges with their ground state (38 atoms, 30 k-points, further k-points of its own for the field's response): 99 s on 16 vCPUs (AMD EPYC).", "pydefect, finite-size charge corrections, 7 runs: 2 to 3 s each on 4 vCPUs (AMD EPYC), summing to 15 s.", "Its runs, timed or not, include those on the perfect crystal, and the semilocal search for the defect's structures."]}}